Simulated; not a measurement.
{"series": "In through sheets with one chalcogen vacancy in the upper face", "what_changes": "the sheet", "about": "These values are gathered from the members' own records, and the series may have further members that aren't given here. A pair of members is compared in the methods that have both. The methods disagree on it if two put it in opposite orders, each by more than any stated margin, and it's otherwise too close to tell if one is within that margin. Signs are counted likewise. A percentage is null where the mean size is within the margin. Agreement between methods doesn't show that they're right.", "quantities": [{"quantity": "the barrier for one neutral atom to pass through, from where it lands on the upper face (0 where it falls into the opening; a low one can hide a deep trap, as it leaves out the energy to get away), in eV", "methods_and_checks": ["Plane-wave PAW DFT in our DFT code, on a neutral, free-standing sheet. r²SCAN+rVV10 (in TaS₂ and NbS₂, rev-vdW-DF2) relaxed the minima and paths, which the learned potential PET-MAD-S 1.6 proposed, and the other functionals are single points at its structures. The barriers are unchecked, as we found no measured one for a metal's passage through a known opening. Against related measurements, mostly on supported sheets or bulk crystals, r²SCAN+rVV10 missed two of our marks. Taking a top under the free atom's energy plus 0.3 eV as passable, it gave 4 of 5 reported outcomes (3 of them inferred with DFT's help), but not the only one that was blocked, Au at bilayer silica. For K on graphene it gave a binding 46% (0.46 eV) stronger, and a height just over 7% lower, than those on graphite, against marks of 25% and 7%. It met our marks on 6 bond lengths in graphene's holes (1.2% off on average; 4 are EXAFS fits of N-doped carbon powders) and on adatoms' sites and magnetism (5 of 6 right, but not Co's site). The search can miss a lower path or minimum. A second one, with other random starts and twice the effort, moved 5 of 58 random cases' barriers by over 0.1 eV: one down by 0.4 eV (53%), and four up by 8 to 14%. Another learned potential led DFT to a barrier over 0.1 eV lower in 2 of 27 (by 4 to 5%), and to such a deeper minimum in 1 of 28 (by 7% of its binding). Cells about twice as large moved 10 barriers by 0.05 eV on average (1.5% of their mean, but 45% of the smallest), and their binding energies by up to 7%, though the cases that depend most on the k-mesh weren't among them. In 4 cases VASP, on the same structures, differed by up to 0.02 eV in the barrier (at most 8%) and up to 0.13 eV in the binding energy (29% of that one)."], "members": [{"member": "monolayer 1H-MoSe₂", "r²SCAN+rVV10": 5.4, "HSE06+rVV10": 5.08, "rev-vdW-DF2": 5.5, "RPBE": 5.67}, {"member": "monolayer 1H-MoS₂", "r²SCAN+rVV10": 6.69, "HSE06+rVV10": 6.42, "rev-vdW-DF2": 6.75, "RPBE": 6.88}, {"member": "monolayer 1H-MoTe₂", "note": "In r²SCAN+rVV10 the cell's moment is 3 μB at the upper landing and 1 at the top, so the barrier assumes that the spin changes freely on the way.", "r²SCAN+rVV10": 3.7, "HSE06+rVV10": 3.93, "rev-vdW-DF2": 3.49, "RPBE": 3.36}, {"member": "monolayer 1H-TaS₂", "rev-vdW-DF2": 4.42, "r²SCAN+rVV10": 4.29, "RPBE": 4.41}, {"member": "monolayer 1H-WSe₂", "r²SCAN+rVV10": 6.06, "HSE06+rVV10": 6.12, "rev-vdW-DF2": 6.09, "RPBE": 6.15}, {"member": "monolayer 1T-HfSe₂", "note": "In r²SCAN+rVV10 the cell's moment is 3 μB at the upper landing and 1 at the top, so the barrier assumes that the spin changes freely on the way.", "r²SCAN+rVV10": 3.01, "rev-vdW-DF2": 2.8, "RPBE": 2.98}, {"member": "monolayer 1T-HfS₂", "r²SCAN+rVV10": 3.88, "HSE06+rVV10": 3.95, "rev-vdW-DF2": 3.73, "RPBE": 3.8}, {"member": "monolayer 1T-PtSe₂", "note": "From above the atom can stop at a height of 2.2 Å, but a way that never rises more than 0.1 eV above that leads on to a minimum that is 0.10 eV lower, in r²SCAN+rVV10 on the coarser k-mesh, if the spin changes freely. So that minimum is taken as the landing. The highest hop stays outside the sheet, on one face, so the crossing itself is easier than the barrier. In r²SCAN+rVV10 the cell's moment is 3 μB at the upper landing and 1 at the top, so the barrier assumes that the spin changes freely on the way. The finer k-mesh moved r²SCAN+rVV10's binding energy from 2.84 to 3.10 eV, so it probably depends on the cell's size too. The finer k-mesh moved r²SCAN+rVV10's barrier from 1.31 to 1.66 eV, so it probably depends on the cell's size too.", "r²SCAN+rVV10": 1.66, "HSE06+rVV10": 1.82, "rev-vdW-DF2": 1.29, "RPBE": 1.17}, {"member": "monolayer 1T-PtS₂", "r²SCAN+rVV10": 2.19, "HSE06+rVV10": 2.27, "rev-vdW-DF2": 2.32, "RPBE": 2.55}, {"member": "monolayer 1T-SnS₂", "r²SCAN+rVV10": 1.92, "HSE06+rVV10": 1.8, "rev-vdW-DF2": 2.03, "RPBE": 2.06}, {"member": "monolayer 1T-TiS₂", "note": "A trap lies on the path, out of which the atom has to climb about 2.9 eV in r²SCAN+rVV10, more than the barrier from above.", "r²SCAN+rVV10": 2.58, "HSE06+rVV10": 2.63, "rev-vdW-DF2": 2.57, "RPBE": 2.57}, {"member": "monolayer 1T-ZrS₂", "note": "The program couldn't confirm that the top is a first-order saddle.", "r²SCAN+rVV10": 3.38, "HSE06+rVV10": 3.31, "rev-vdW-DF2": 3.29, "RPBE": 3.41}, {"member": "monolayer GaS", "r²SCAN+rVV10": 2.84, "HSE06+rVV10": 2.75, "rev-vdW-DF2": 2.54, "RPBE": 2.74}, {"member": "monolayer GaSe", "r²SCAN+rVV10": 1.8, "HSE06+rVV10": 1.77, "rev-vdW-DF2": 2.18, "RPBE": 2.51}, {"member": "monolayer InSe", "r²SCAN+rVV10": 1.56, "HSE06+rVV10": 1.47, "rev-vdW-DF2": 1.54, "RPBE": 1.83}]}, {"quantity": "the atom's binding energy in the deepest minimum that was found at the opening with the sheet's atoms in their places, from the free atom (positive where it binds), in eV", "methods_and_checks": ["Plane-wave PAW DFT in our DFT code, on a neutral, free-standing sheet. r²SCAN+rVV10 (in TaS₂ and NbS₂, rev-vdW-DF2) relaxed the minima and paths, which the learned potential PET-MAD-S 1.6 proposed, and the other functionals are single points at its structures. The barriers are unchecked, as we found no measured one for a metal's passage through a known opening. Against related measurements, mostly on supported sheets or bulk crystals, r²SCAN+rVV10 missed two of our marks. Taking a top under the free atom's energy plus 0.3 eV as passable, it gave 4 of 5 reported outcomes (3 of them inferred with DFT's help), but not the only one that was blocked, Au at bilayer silica. For K on graphene it gave a binding 46% (0.46 eV) stronger, and a height just over 7% lower, than those on graphite, against marks of 25% and 7%. It met our marks on 6 bond lengths in graphene's holes (1.2% off on average; 4 are EXAFS fits of N-doped carbon powders) and on adatoms' sites and magnetism (5 of 6 right, but not Co's site). The search can miss a lower path or minimum. A second one, with other random starts and twice the effort, moved 5 of 58 random cases' barriers by over 0.1 eV: one down by 0.4 eV (53%), and four up by 8 to 14%. Another learned potential led DFT to a barrier over 0.1 eV lower in 2 of 27 (by 4 to 5%), and to such a deeper minimum in 1 of 28 (by 7% of its binding). Cells about twice as large moved 10 barriers by 0.05 eV on average (1.5% of their mean, but 45% of the smallest), and their binding energies by up to 7%, though the cases that depend most on the k-mesh weren't among them. In 4 cases VASP, on the same structures, differed by up to 0.02 eV in the barrier (at most 8%) and up to 0.13 eV in the binding energy (29% of that one)."], "members": [{"member": "monolayer 1H-MoSe₂", "r²SCAN+rVV10": 2.59, "HSE06+rVV10": 2.85, "rev-vdW-DF2": 2.37, "RPBE": 1.7}, {"member": "monolayer 1H-MoS₂", "r²SCAN+rVV10": 2.63, "HSE06+rVV10": 2.86, "rev-vdW-DF2": 2.45, "RPBE": 1.79}, {"member": "monolayer 1H-MoTe₂", "r²SCAN+rVV10": 2.88, "HSE06+rVV10": 3.32, "rev-vdW-DF2": 2.36, "RPBE": 1.68}, {"member": "monolayer 1H-TaS₂", "note": "In rev-vdW-DF2 a minimum away from the opening lies 0.3 eV deeper.", "rev-vdW-DF2": 2.74, "r²SCAN+rVV10": 2.78, "RPBE": 2.17}, {"member": "monolayer 1H-WSe₂", "r²SCAN+rVV10": 2.31, "HSE06+rVV10": 2.5, "rev-vdW-DF2": 2.13, "RPBE": 1.44}, {"member": "monolayer 1T-HfSe₂", "r²SCAN+rVV10": 2.29, "HSE06+rVV10": 2.36, "rev-vdW-DF2": 2.15, "RPBE": 1.6}, {"member": "monolayer 1T-HfS₂", "r²SCAN+rVV10": 2.44, "HSE06+rVV10": 2.56, "rev-vdW-DF2": 2.3, "RPBE": 1.75}, {"member": "monolayer 1T-PtSe₂", "note": "The finer k-mesh moved r²SCAN+rVV10's binding energy from 2.84 to 3.10 eV, so it probably depends on the cell's size too. The finer k-mesh moved r²SCAN+rVV10's barrier from 1.31 to 1.66 eV, so it probably depends on the cell's size too.", "r²SCAN+rVV10": 3.1, "HSE06+rVV10": 3.25, "rev-vdW-DF2": 2.54, "RPBE": 1.75}, {"member": "monolayer 1T-PtS₂", "r²SCAN+rVV10": 2.87, "HSE06+rVV10": 2.98, "rev-vdW-DF2": 2.64, "RPBE": 1.96}, {"member": "monolayer 1T-SnS₂", "r²SCAN+rVV10": 2.66, "HSE06+rVV10": 2.64, "rev-vdW-DF2": 2.67, "RPBE": 2.09}, {"member": "monolayer 1T-TiS₂", "r²SCAN+rVV10": 2.96, "HSE06+rVV10": 3.02, "rev-vdW-DF2": 2.82, "RPBE": 2.32}, {"member": "monolayer 1T-ZrS₂", "note": "In r²SCAN+rVV10 a minimum away from the opening lies 0.07 eV deeper. The program couldn't confirm that the top is a first-order saddle.", "r²SCAN+rVV10": 2.35, "HSE06+rVV10": 2.38, "rev-vdW-DF2": 2.28, "RPBE": 1.68}, {"member": "monolayer GaS", "r²SCAN+rVV10": 1.9, "HSE06+rVV10": 1.92, "rev-vdW-DF2": 1.77, "RPBE": 1.21}, {"member": "monolayer GaSe", "r²SCAN+rVV10": 2.05, "HSE06+rVV10": 2.07, "rev-vdW-DF2": 1.87, "RPBE": 1.31}, {"member": "monolayer InSe", "r²SCAN+rVV10": 1.99, "HSE06+rVV10": 2.0, "rev-vdW-DF2": 1.94, "RPBE": 1.43}], "agreement": {"margin": 0.1, "all methods": {"on_each_member's_sign": {"agree": 15, "disagree": 0}, "on_each_pair's_order": {"agree": 65, "disagree": 13, "too_close_to_tell": 27}}, "rev-vdW-DF2 against r²SCAN+rVV10": {"on_each_member's_sign": {"agree": 15, "disagree": 0}, "on_each_pair's_order": {"agree": 75, "disagree": 4, "too_close_to_tell": 26}, "mean_difference": -0.185, "mean_absolute_difference_as_percent_of_the_mean_size": 7.4, "mean_absolute_difference_in_changes_between_members_as_percent_of_their_mean_size": 37.7}, "RPBE against r²SCAN+rVV10": {"on_each_member's_sign": {"agree": 15, "disagree": 0}, "on_each_pair's_order": {"agree": 68, "disagree": 7, "too_close_to_tell": 30}, "mean_difference": -0.795, "mean_absolute_difference_as_percent_of_the_mean_size": 31.5, "mean_absolute_difference_in_changes_between_members_as_percent_of_their_mean_size": 55.7}, "HSE06+rVV10 against r²SCAN+rVV10": {"on_each_member's_sign": {"agree": 14, "disagree": 0}, "on_each_pair's_order": {"agree": 76, "disagree": 0, "too_close_to_tell": 15}, "mean_difference": 0.121, "mean_absolute_difference_as_percent_of_the_mean_size": 4.9, "mean_absolute_difference_in_changes_between_members_as_percent_of_their_mean_size": 31.2}}}]}